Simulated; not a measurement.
{"formula": "Bi2InTe4", "space_group": "R-3m", "property": "plasma frequency and Fermi velocity", "method": {"name": "r²SCAN+rVV10", "program": "The DFT code and BoltzTraP2 26.3.1", "known_error": "In our tests on 28 metals, its plasma frequencies missed the measured ones by 13% in the median and were mostly too high, most of all in the magnets Fe and FeSn, at 1.7 and 2.6 times the measured."}, "notes": ["BoltzTraP2 interpolated the bands from 264 irreducible k-points. The sums over the Fermi surface are at 300 K, without spin–orbit coupling. The plasma frequency is Drude's, unscreened. All electrons are taken to have one mean free path λ, which isn't calculated. Correlations that make electrons heavier are left out."], "structure": {"cell": {"a": 4.357, "c": 42.951}, "sites": [["Bi", "6c", 0, 0, 0.2432], ["In", "3a", 0, 0, 0], ["Te", "6c", 0, 0, 0.1306], ["Te", "6c", 0, 0, 0.3749]], "relaxed_in": "r²SCAN+rVV10", "starting_structure": "a calculated one from the Alexandria database"}, "values": {"plasma_frequency_eV": 2.53, "rms_fermi_velocity_1e5_m_per_s": 4.17, "resistivity_times_mean_free_path_1e-16_ohm_m2": 33.5, "lowest_plasma_frequency_eV": 2.29, "highest_plasma_frequency_eV": 2.94, "resistivity_times_mean_free_path_along_best_axis_1e-16_ohm_m2": 24.8, "resistivity_times_mean_free_path_along_worst_axis_1e-16_ohm_m2": 40.6}, "ground_state": {"method": "r²SCAN+rVV10", "program": "dft", "energy_above_hull_meV_per_atom": 36, "magnetic_order": "none"}, "notes_on_the_results": {"notes": ["The plasma frequency is 2.29 eV in the ab plane and 2.94 along c, with a root mean square of 2.53. On their own k-mesh, these sums have 0.47 states per eV and atom at the Fermi level.", "The resistivity times λ is 40.6 × 10⁻¹⁶ Ω m² in the ab plane and 24.8 along c, with a harmonic mean of 33.5.", "The remaining notes are on the crystal's structure and ground state.", "Spin–orbit coupling takes the ground state's density of states at the Fermi level from 0.47 to 0.60 per eV per atom."]}, "run_times": {"this_property": ["r²SCAN+rVV10 single point with band energies (7 atoms, 196 k-points, bands at 48 k-points): 14 s on 4 vCPUs (AMD EPYC).", "r²SCAN+rVV10 single point with band energies, 4 runs (7 atoms, 196 k-points): from 11 s (bands at 111 k-points) to 16 s (bands at 320 k-points) on 16 vCPUs (AMD EPYC), summing to 53 s.", "BoltzTraP2, band interpolation and Boltzmann transport, 3 runs (7 atoms, 2 bands): from 3 s (48 irreducible k-points) to 3 s (264 irreducible k-points) on 4 vCPUs (AMD EPYC), summing to 9 s.", "Together these used 16 vCPU-minutes."]}}